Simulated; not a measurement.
{"formula": "KRuAsO6", "space_group": "P312", "property": "effective masses", "method": {"name": "r²SCAN without spin–orbit coupling or phonons, as the bare bands' conductivity masses, averaged over each edge's carriers at 300 K", "program": "The DFT code and BoltzTraP2 26.3.1", "known_error": "We have no test on the edges of a gap that may lie between d levels, whose masses depend strongly on the functional."}, "notes": ["A carrier's mass is the harmonic mean over directions.", "The distance to the next band is the least at one k-point, among the states within 0.1 eV of the edge.", "Coordinates of k are in the reciprocal axes of the conventional cell."], "caution": "Some of these results are doubtful; see the notes after them.", "structure": {"cell": {"a": 5.06, "c": 5.861}, "sites": [["K", "1a", 0, 0, 0], ["Ru", "1d", "1/3", "2/3", 0.5], ["As", "1f", "2/3", "1/3", 0.5], ["O", "6l", 0.4208, 0.0077, 0.6864]], "relaxed_in": "r²SCAN", "starting_structure": "a calculated one from the Alexandria database"}, "values": {"electron_mass_mₑ": 3.0, "electron_masses_by_direction_mₑ": {"in the ab plane": 2.4, "along c": 5.9}, "electron_density_of_states_mass_mₑ": 4.7, "effective_density_of_conduction_states_at_300_K_per_cm3": 2.6e+20, "conduction_bottom_at": "near k = (0.34, 0.32, 0.2)", "distance_to_the_next_conduction_band_eV": 0.41, "hole_mass_mₑ": 2.0, "hole_masses_by_direction_mₑ": {"in the ab plane": 1.4, "along c": 8.0}, "hole_density_of_states_mass_mₑ": 3.5, "effective_density_of_valence_states_at_300_K_per_cm3": 1.6e+20, "valence_top_at": "near k = (0.33, 0.33, 0.39)", "distance_to_the_next_valence_band_eV": 1.48}, "ground_state": {"method": "r²SCAN", "program": "dft", "energy_above_hull_meV_per_atom": 68, "magnetic_order": "none"}, "notes_on_the_results": {"notes": ["The gap of these bands, 0.33 eV, is well under HSE06's with spin–orbit coupling, 1.53, but HSE06 can overstate the gaps of such compounds, so either may be the nearer.", "The remaining notes are on the crystal's structure and ground state.", "Started from a learned potential's guess instead, DFT relaxes the crystal into another form, with space group C2 and 14.46 Å³ per atom, which is 15 meV per atom lower, and which the energy above the hull doesn't count.", "In r²SCAN, a gap as narrow as this crystal's is often half the real one, or less."]}, "run_times": {"this_property": ["r²SCAN single point with band energies, 3 runs (9 atoms, 6×6×6 k-mesh): from 9 s (bands at 2 k-points) to 18 s (bands at 64 k-points) on 4 vCPUs (Intel Xeon), summing to 43 s.", "r²SCAN single point with band energies, 3 runs (9 atoms, 6×6×6 k-mesh): from 11 s (bands at 260 k-points) to 15 s (bands at 320 k-points) on 16 vCPUs (Intel Xeon), summing to 39 s.", "BoltzTraP2, band interpolation and Boltzmann transport (9 atoms, 3 bands, 347 irreducible k-points): 6 s on 4 vCPUs (AMD EPYC).", "Together these used 14 vCPU-minutes."]}}